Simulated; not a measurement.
{"formula": "CsBa2Ni2H11", "space_group": "I4/mmm", "property": "effective masses", "method": {"name": "r²SCAN without spin–orbit coupling or phonons, as the bare bands' conductivity masses, averaged over each edge's carriers at 300 K", "program": "The DFT code and BoltzTraP2 26.3.1", "known_error": "We have no test on the edges of a gap that may lie between d levels, whose masses depend strongly on the functional."}, "notes": ["A carrier's mass is the harmonic mean over directions.", "The distance to the next band is the least at one k-point, among the states within 0.1 eV of the edge.", "Coordinates of k are in the reciprocal axes of the conventional cell."], "caution": "Some of these results are doubtful; see the notes after them.", "structure": {"cell": {"a": 5.717, "c": 13.618}, "sites": [["Cs", "2a", 0, 0, 0], ["Ba", "4d", 0, 0.5, 0.25], ["Ni", "4e", 0, 0, 0.377], ["H", "2b", 0, 0, 0.5], ["H", "4e", 0, 0, 0.2506], ["H", "16m", 0.1875, 0.1875, 0.3826]], "relaxed_in": "r²SCAN", "starting_structure": "a calculated one, made by putting other elements into a structure from the Materials Project or the Crystallography Open Database and relaxing it with the learned potential PET-OMat"}, "values": {"electron_mass_mₑ": 0.37, "electron_masses_by_direction_mₑ": {"in the ab plane": 0.85, "along c": 0.17}, "electron_density_of_states_mass_mₑ": 0.76, "effective_density_of_conduction_states_at_300_K_per_cm3": 1.7e+19, "conduction_bottom_at": "zone-boundary point k = (0.5, 0.5, 0)", "distance_to_the_next_conduction_band_eV": 1.07, "hole_mass_mₑ": 1.3, "hole_masses_by_direction_mₑ": {"in the ab plane": 10, "along c": 0.49}, "hole_density_of_states_mass_mₑ": 6.7, "effective_density_of_valence_states_at_300_K_per_cm3": 4.4e+20, "valence_top_at": "near k = (0.21, 0.17, 1)", "distance_to_the_next_valence_band_eV": 1.99}, "ground_state": {"method": "r²SCAN", "program": "dft", "energy_above_hull_meV_per_atom": 22, "magnetic_order": "none"}, "notes_on_the_results": {"notes": ["HSE06 puts the valence top at zone-boundary point k = (0.5, 0.5, 0), so the holes' masses may differ from these.", "The gap of these bands, 0.49 eV, is well under HSE06's with spin–orbit coupling, 1.11, but HSE06 can overstate the gaps of such compounds, so either may be the nearer.", "The remaining notes are on the crystal's structure and ground state.", "In r²SCAN, a gap as narrow as this crystal's is often half the real one, or less."]}, "run_times": {"this_property": ["r²SCAN single point with band energies, 2 runs (16 atoms, 147 k-points): 12 s (bands at 30 k-points) and 14 s (bands at 1 k-point) on 4 vCPUs.", "r²SCAN single point with band energies, 5 runs (16 atoms, 147 k-points): from 6 s (bands at 131 k-points) to 31 s (bands at 320 k-points) on 16 vCPUs, summing to 69 s.", "BoltzTraP2, band interpolation and Boltzmann transport (16 atoms, 2 bands, 548 irreducible k-points): 12 s on 4 vCPUs (Intel Xeon).", "Together these used 21 vCPU-minutes."]}}